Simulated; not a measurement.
{"formula": "Li2SO4·H2O", "space_group": "P2_1", "property": "relaxed structure and formation energy", "method": {"name": "r²SCAN", "program": "dft", "known_error": "On oxides and halides in our tests, it missed measured formation enthalpies by 0.07 eV per atom and volumes by 1% on average. Its competing phases and elements may have used any of our builds. Put on one zero, their energies agreed within 0.13 meV per atom in nine of ten, but about one magnetic run in fifty ended in another state."}, "notes": ["A learned potential took the relaxation's first steps, and DFT finished it. No distortion of lower symmetry was looked for, except any that an order of spins or orbitals brings, so the crystal may be unstable against one.", "The hull is built from a list of measured and predicted phases of these elements, in the same method. Most of those were relaxed by a learned potential and then loosely by DFT, which in a few left the potential's cell as it was.", "The formation energy leaves out zero-point energy, which matters with so much hydrogen.", "A label such as Li1 counts that element's sites, in the structure's order.", "The formation energy is relative to bcc Li, H₂ molecules, orthorhombic S₈ and O₂ molecules.", "Our list of phases has no other structure of this formula, so none was compared.", "The gap in r²SCAN is typically 20 to 30% too narrow, by our tests."], "values": {"formation_energy_eV_per_atom": -1.746, "energy_above_hull_meV_per_atom": 0, "cohesive_energy_eV_per_atom": 4.24, "band_gap_eV": 6.48, "gap_is_direct": true, "least_direct_gap_eV": 6.48, "density_g_per_cm3": 2.08, "volume_Å3_per_atom": 10.23, "magnetic_order": "none", "dimensions_of_bonding": 3, "is_polar": true, "nearest_neighbours_Å": {"H–O": 0.97, "S–O": 1.47, "Li–O": 1.91}, "neighbours": {"Li1 and Li2": "4 O at 1.91 to 1.98 Å [LiO₄ tetrahedron, angles 102 to 121°]", "H1 and H2": "1 O at 0.97 Å, facing 1 O at 1.93 to 1.94 Å (O–H···O 152 to 155°)", "S": "4 O (1 at 1.47 and 3 at 1.48 Å)", "O1, O2 and O3": "1 S at 1.48 Å and 2 Li at 1.92 to 1.98 Å", "O4": "2 H at 0.97 Å (109° apart) and 1 Li at 1.91 Å", "O5": "1 S at 1.47 Å and 1 Li at 1.91 Å"}, "shortest_distances_of_other_pairs_Å": {"Li–Li": 3.13}, "lowest_mixture_of_other_formulas": [{"formula": "Li2SO4", "space_group": "P2_1/c", "share_of_atoms": 0.7, "formation_energy_eV_per_atom": -2.043, "structure_is_from": "the Materials Project"}, {"formula": "H2O", "space_group": "Cmc2_1", "share_of_atoms": 0.3, "formation_energy_eV_per_atom": -1.045, "structure_is_from": "the Materials Project"}], "energy_above_that_mixture_meV_per_atom": -2}, "measured": ["Measured at an unlisted temperature: a = 5.454 Å, b = 4.857 Å, c = 8.173 Å and β = 107.37° (Smith et al., The Journal of Chemical Physics, 1968; COD 1008190). The relaxed volume is 1.0% smaller. In the measured cell, the relaxed fractional coordinates put every atom within 0.13 Å of its measured place.", "The measured enthalpy of formation is −1.799 eV per atom, at 298 K, from a table of recommended values, taken here to be of the form with space group P2_1 (assessed by Wagman et al., NBS Technical Note 270-8, 1981).", "A measured enthalpy of formation is usually for about 298 K, and from the elements in their standard states. It includes zero-point motion and the heat that the compound and its elements take up from 0 K, which a calculated formation energy leaves out.", "Measured: density 2.06 g/cm³ (given as specific gravity).", "Measured: density 2.1 g/cm³.", "Measured: density 2.05 g/cm³ (300 K).", "Measured: formation enthalpy -411.57 kcal/mol for Li2SO4(H2O) (298 K).", "Measured: formation enthalpy -414.2 kcal/mol for Li2SO4(H2O) (298 K).", "Measured: formation enthalpy -1730 kJ/mol for Li2SO4(H2O) (monoclinic, 298 K).", "Measured: volume 10.33 Å³/atom (diffraction)."], "structure": {"cell": {"a": 5.457, "b": 4.822, "c": 8.134, "beta": 107.04}, "sites": [["Li", "2a", 0.0593, 0, 0.3953], ["Li", "2a", 0.1958, 0.51, 0.0067], ["H", "2a", 0.4714, 0.8897, 0.3152], ["H", "2a", 0.4926, 0.633, 0.5489], ["S", "2a", 0.2088, 0.0125, 0.7918], ["O", "2a", 0.0649, 0.1243, 0.6209], ["O", "2a", 0.1025, 0.1336, 0.9241], ["O", "2a", 0.1759, 0.707, 0.7899], ["O", "2a", 0.4136, 0.9631, 0.4088], ["O", "2a", 0.481, 0.0868, 0.8289]], "relaxed_in": "r²SCAN", "before_relaxation": {"source": "a measured one from the Crystallography Open Database", "space_group": "P2_1", "cell": {"a": 5.454, "b": 4.857, "c": 8.173, "beta": 107.37}, "sites": [["Li", "2a", 0.0609, 0, 0.3943], ["Li", "2a", 0.1967, 0.5103, 0.0062], ["H", "2a", 0.4673, 0.9042, 0.3082], ["H", "2a", 0.4955, 0.643, 0.5634], ["S", "2a", 0.2076, 0.0134, 0.7922], ["O", "2a", 0.0662, 0.1273, 0.6217], ["O", "2a", 0.1003, 0.1364, 0.9217], ["O", "2a", 0.169, 0.7148, 0.7896], ["O", "2a", 0.4127, 0.9854, 0.397], ["O", "2a", 0.478, 0.0844, 0.8297]]}}, "notes_on_the_results": {"notes": ["Through its 4 O, Li1 shares corners with 3 Li (Li–O–Li 107 to 109°) and 3 S. Through its 4 O, Li2 shares corners with 3 Li (Li–O–Li 107 to 110°) and 4 S. Through its 4 O, S shares corners with 7 Li.", "No moments survive from a start with parallel spins.", "The band gap is direct, at Γ."]}, "run_times": {"relaxation_and_ground_state": ["r²SCAN single point (20 atoms, 48 k-points, spin-polarised): 11 s on 4 vCPUs (AMD EPYC).", "r²SCAN single point (20 atoms, 192 k-points): 7 s on 16 vCPUs (AMD EPYC).", "r²SCAN relaxation (20 atoms, 48 k-points, 6 steps): 6 s on 16 vCPUs (AMD EPYC).", "r²SCAN single point with band energies (20 atoms, 48 k-points, bands at 112 k-points): 15 s on 16 vCPUs (Intel Xeon).", "r²SCAN single point with band energies (20 atoms, 48 k-points, bands at 5 k-points): 7 s on 4 vCPUs (AMD EPYC).", "Together these used 8.7 vCPU-minutes."]}}